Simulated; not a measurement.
{"formula": "V3Co5", "space_group": "Cmmm", "property": "optical response and colour of a metal", "method": {"name": "r²SCAN", "program": "dft", "known_error": "In our tests on 21 metals, its reflectance near 633 nm missed the measured one by 4 percentage points in the median, but by 19 to 28 in copper, TiN and AuAl₂, and in an earlier test by 38 in VN."}, "notes": ["The spectrum is that of independent particles, without local fields or spin–orbit coupling. The free electrons' damping isn't calculated, but taken as 0.1 eV. The transitions between bands are smeared by 0.1 eV, and their lifetimes, which would smooth peaks and dips, are left out.", "A reflectance is a flat surface's at normal incidence, and the colour is that of its mirror reflection in daylight. They and ε are means over polarisations. The film is free-standing and has that mean ε, and the sunlight is AM1.5G. The sphere is far smaller than the wavelength, and a value for a range is a mean over photon energy.", "These are the figures of the magnetic order that is given, and can change much with that order. The plasma energy and colour can be far off if the moments are false.", "The lowest plasmon is taken as the first energy at which ε₁ rises through zero with an ε₂ under 2, or under 5 if that zero is sharp. The strongest peak of energy loss can lie far higher. Over 8 eV ε₁ often grazes zero, so the plasmon can be many eV wide, and another zero could have counted. Its energy hasn't been tested against measurement.", "The remaining notes are on the crystal's structure and ground state.", "r²SCAN puts the magnetic metals Cr, Fe and Co too low in energy beside many of their compounds, so one that has been made can seem unstable, most of all where that element is among its competing phases.", "r²SCAN can give a metal moments that are too large, or that the real one lacks, and can choose the wrong order."], "caution": "The crystal's structure or ground state is in some doubt; see the notes after the results.", "structure": {"cell": {"a": 5.773, "b": 8.066, "c": 4.031}, "sites": [["V", "2a", 0, 0, 0], ["V", "4j", 0, 0.2563, 0.5], ["Co", "2b", 0.5, 0, 0], ["Co", "4e", 0.25, 0.25, 0], ["Co", "4h", 0.2459, 0, 0.5]], "relaxed_in": "r²SCAN", "starting_structure": "a guess, made by putting other elements into another crystal's structure, and relaxing or resizing it with learned potentials"}, "values": {"unscreened_plasma_energy_of_free_electrons_eV": 2.6, "least_unscreened_plasma_energy_over_polarisations_eV": 2.37, "polarisation_of_plasmon_and_onset": "along b", "lowest_plasmon_eV": 16.02, "interband_onset_eV": null, "reflectance_percent": {"450 nm": 56, "550 nm": 55, "633 nm": 56, "650 nm": 56}, "permittivity_at_633_nm": {"ε1": 9.0, "ε2": 30}, "interband_ε2": {"0.5 eV": 62, "0.75 eV": 39, "1 eV": 35, "1.25 eV": 32, "1.5 eV": 33, "2 eV": 29, "3 eV": 29, "5 eV": 7.8}, "colour_CIELAB": {"L*": 79, "a*": 1, "b*": -1, "C*": 1}, "sunlight_absorbed_by_an_opaque_piece_percent": 42, "daylight_through_a_10_nm_film_percent": 15, "width_of_hyperbolic_range_eV": 0.0, "absorption_of_a_small_sphere_in_water_um2_per_um3": {"400 to 700 nm": 8.3, "700 to 1350 nm": 3.4}, "mean_interband_ε2_from_800_to_2500_nm": 38}, "ground_state": {"method": "r²SCAN", "program": "dft", "energy_above_hull_meV_per_atom": 68, "magnetic_order": "ferromagnetic", "kind_of_order_is_decided_in_this_method": false}, "notes_on_the_results": {"notes": ["The free electrons' plasma energy is 2.60 eV (2.5 along a, 2.9 along b and 2.4 along c). The plasmon is given for light polarised along b, where the crystal conducts best. That polarisation's ε₁ first rises through zero at 0.67 eV, but with an ε₂ of 48 that is too damped to count as a plasmon. The lowest zero that is sharp, or has little loss, is the plasmon at 16.02 eV.", "Up to 8 eV, the mean ε₂ of the transitions between bands has a local peak of 4.3 at 7.6 eV. For light polarised along b, the ε₂ of the transitions between bands is already over 1 at 0.3 eV, the lowest energy that is looked at, so no onset is given. A clear window, in which it stays under 1 just above the plasmon, is looked for only where the plasmon lies under 5 eV.", "At 633 nm, depending on the polarisation, it reflects 57% along a, 55% along b and 56% along c, a contrast of 2 points.", "The absorption of a small sphere of it in water has no strong, clear peak between 0.5 and 5 eV, but rises to 52 μm² per μm³ by 5 eV. The sphere's plasmon needs ε₁ near −3.5 and a small ε₂.", "From 0.33 eV to 0.66 eV, ε₁ is negative for one polarisation and positive for another. But to count as hyperbolic it has to be larger in size than ε₂ in both, and no such range is 0.05 eV wide. Within that stretch it comes nearest at 0.57 eV, where ε is 4.8 + 54i along a, −5.6 + 58i along b and 0.65 + 58i along c.", "The remaining notes are on the crystal's structure and ground state.", "The crystal's relaxation began in space group Amm2 with 8 atoms in the primitive cell, and ended within 0.03 Å of the higher symmetry of space group Cmmm.", "Learned potentials relaxed some other structures of this formula and put them higher, and DFT didn't calculate them, so one may still be lower.", "The magnetic order is undecided, since the lowest states are too close to rank with confidence."]}, "run_times": {"this_property": ["r²SCAN single point with independent-particle optics (8 atoms, 1,000 k-points, 139 bands, k·p interpolation between the k-points, spin-polarised): 2.1 min on 16 vCPUs (Intel Xeon)."]}}